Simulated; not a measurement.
{"formula": "Sr5Zr3F22", "space_group": "P2_12_12", "property": "electronic permittivity and Born charges", "method": {"name": "HSE06 perturbation theory, with the ions held, on the structure from r²SCAN", "program": "dft", "known_error": "In our tests of HSE06 on 19 crystals without moments, the electronic permittivity was typically 2% from the measured one, and at worst 35% too low."}, "notes": ["The indices and the reflectance, at normal incidence, hold well below the gap and above the vibrations, and the polarisability is by Clausius and Mossotti's relation. A single permittivity is a mean over directions, and the single index and the reflectance follow from the mean electronic permittivity. The principal indices are listed lowest first, and the birefringence is their spread.", "Tensors have x along a and y in the plane of a and b, and a Born tensor is that of the atom at its site's listed position, with a row for each direction of the field. An element's sites are numbered in the structure's order.", "The structure's stability wasn't tested in HSE06.", "The remaining notes are on the crystal's structure and ground state.", "The gap of a halide in r²SCAN is typically 25 to 35% too narrow, by our tests."], "structure": {"cell": {"a": 7.643, "b": 10.334, "c": 10.256}, "sites": [["Sr", "2a", 0, 0, 0.0216], ["Sr", "2a", 0, 0, 0.461], ["Sr", "2b", 0, 0.5, 0.9371], ["Sr", "4c", 0.2358, 0.7058, 0.2529], ["Zr", "2b", 0, 0.5, 0.5386], ["Zr", "4c", 0.2463, 0.788, 0.7751], ["F", "4c", 0.0112, 0.7987, 0.8759], ["F", "4c", 0.0281, 0.3425, 0.1237], ["F", "4c", 0.0639, 0.158, 0.2923], ["F", "4c", 0.0672, 0.8471, 0.635], ["F", "4c", 0.088, 0.3895, 0.3702], ["F", "4c", 0.0906, 0.6104, 0.7073], ["F", "4c", 0.2121, 0.3916, 0.6005], ["F", "4c", 0.2139, 0.6069, 0.4735], ["F", "4c", 0.2163, 0.9832, 0.8313], ["F", "4c", 0.2369, 0.8873, 0.1143], ["F", "4c", 0.2409, 0.1541, 0.0737]], "relaxed_in": "r²SCAN", "starting_structure": "a measured one from the Crystallography Open Database"}, "values": {"electronic_permittivity": 2.34, "refractive_index": 1.53, "principal_refractive_indices": [1.516, 1.526, 1.548], "birefringence": 0.032, "reflectance_below_the_gap": 0.044, "electronic_polarisability_Å3_per_formula_unit": 29.9, "electronic_permittivity_tensor": [[2.4, 0, 0], [0, 2.33, 0], [0, 0, 2.3]], "born_charges_e": [{"site": "Sr1", "mean": 2.52, "tensor": [[2.65, -0.15, 0], [-0.07, 2.5, 0], [0, 0, 2.42]]}, {"site": "Sr2", "mean": 2.55, "tensor": [[2.76, 0, 0], [0, 2.43, 0], [0, 0, 2.48]]}, {"site": "Sr3", "mean": 2.53, "tensor": [[2.56, -0.12, 0], [-0.02, 2.52, 0], [0, 0, 2.5]]}, {"site": "Sr4", "mean": 2.54, "tensor": [[2.61, 0.11, -0.02], [0.05, 2.61, -0.09], [-0.03, -0.06, 2.38]]}, {"site": "Zr1", "mean": 4.78, "tensor": [[5.03, -0.06, 0], [-0.06, 4.44, 0], [0, 0, 4.88]]}, {"site": "Zr2", "mean": 4.72, "tensor": [[4.96, -0.01, 0.01], [-0.03, 4.78, -0.19], [0, 0, 4.42]]}, {"site": "F1", "mean": -1.2, "tensor": [[-1.63, 0.07, 0.27], [0.07, -0.92, -0.15], [0.3, -0.18, -1.07]]}, {"site": "F2", "mean": -1.22, "tensor": [[-1.58, 0.2, -0.27], [0.16, -0.88, 0.27], [-0.3, 0.31, -1.19]]}, {"site": "F3", "mean": -1.23, "tensor": [[-1.34, -0.39, 0.25], [-0.41, -1.32, 0.37], [0.25, 0.37, -1.02]]}, {"site": "F4", "mean": -1.19, "tensor": [[-1.29, 0.22, -0.44], [0.23, -0.96, 0.38], [-0.45, 0.36, -1.33]]}, {"site": "F5", "mean": -1.26, "tensor": [[-1.08, 0.35, 0.51], [0.37, -1.11, -0.67], [0.52, -0.63, -1.59]]}, {"site": "F6", "mean": -1.26, "tensor": [[-0.96, -0.45, -0.3], [-0.48, -1.42, -0.52], [-0.3, -0.51, -1.4]]}, {"site": "F7", "mean": -1.21, "tensor": [[-1.52, 0.37, -0.22], [0.39, -1.21, 0.33], [-0.21, 0.35, -0.91]]}, {"site": "F8", "mean": -1.2, "tensor": [[-1.5, -0.3, 0.23], [-0.32, -1.03, 0.29], [0.21, 0.25, -1.06]]}, {"site": "F9", "mean": -1.21, "tensor": [[-0.84, 0.1, 0.15], [0.07, -1.81, -0.17], [0.14, -0.2, -0.98]]}, {"site": "F10", "mean": -1.24, "tensor": [[-1.35, -0.02, -0.07], [-0.01, -1.27, 0.33], [-0.09, 0.31, -1.09]]}, {"site": "F11", "mean": -1.23, "tensor": [[-0.98, -0.04, -0.09], [-0.04, -1.4, -0.56], [-0.09, -0.56, -1.3]]}]}, "ground_state": {"method": "r²SCAN", "program": "dft", "energy_above_hull_meV_per_atom": 0, "magnetic_order": "none"}, "run_times": {"this_property": ["HSE06 single point (60 atoms, 4 k-points): 93 s on 16 vCPUs (Intel Xeon).", "HSE06 DFPT permittivity and Born charges with their ground state (60 atoms, 4 k-points, further k-points of its own for the field's response): 4.4 min on 32 vCPUs (Intel Xeon).", "Together these used 2.8 vCPU-hours."]}}